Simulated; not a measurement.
{"material": "amorphous GeSe₂", "nominal_atomic_percent": {"Ge": 33.33, "Se": 66.67}, "how_its_cells_were_made": "A learned potential (a NEP) cooled 6 melts of about 99 atoms (starting temperature 1200 K) at 0.7 K/ps, under 0.3 GPa, and another, PET-MAD, annealed them. VASP, in r²SCAN+rVV10 without spin, then relaxed each glass's atoms and volume at 0 K. The melts were cooled under a load, which was chosen to bring six trial glasses near their measured densities. So fast a quench leaves more disorder than a real glass has, and the composition may really crystallise or unmix.", "cell": "Number 1 of 6. One cell's values scatter about the glass's.", "atoms_in_the_cell": {"Ge": 33, "Se": 66}, "structure": {"method": "A learned potential's quench, last relaxed in r²SCAN+rVV10 by our DFT code.", "cubic_cell_side_angstrom": 14.486, "positions_angstrom": {"Ge": [[1.75, 10.23, 0.23], [7.41, 6.22, 10.86], [3.23, 5.62, 5.52], [12.41, 3.18, 0.83], [9.48, 8.92, 1.82], [3.55, 2.14, 0.38], [6.8, 1.3, 9.68], [3.98, 0.63, 5.44], [5.86, 12.97, 7.62], [1.93, 13.36, 7.4], [10.54, 7.64, 10.72], [9.06, 3.94, 2.42], [2.74, 8.53, 4.4], [10.97, 9.47, 7.68], [0.11, 5.44, 7.54], [8.56, 3.91, 8.01], [5.47, 3.63, 3.19], [0.25, 0.9, 13.92], [0.11, 10.33, 2.89], [3.25, 10.2, 12.08], [13.09, 0.39, 7.54], [7.38, 6.15, 1.39], [6.01, 3.06, 12.16], [14.18, 6.5, 10.43], [7.05, 11.72, 4.01], [8.6, 12.75, 0.87], [11.56, 12.34, 8.23], [12.43, 9.92, 0.4], [11.53, 3.93, 6.86], [11.2, 0.1, 13.93], [9.74, 9.6, 4.31], [0.67, 4.34, 13.26], [3.79, 10.79, 9.23]], "Se": [[3.77, 7.75, 6.42], [14.17, 1.76, 1.56], [7.16, 8.62, 10.72], [13.33, 5.22, 0.04], [2.08, 6.34, 3.6], [2.03, 4.18, 6.97], [9.76, 10.75, 0.27], [4.68, 2.04, 10.48], [5.75, 5.43, 12.37], [0.96, 10.67, 12.53], [11.33, 7.74, 1.01], [5.38, 10.68, 7.49], [12.4, 11.05, 2.65], [0.19, 2.37, 12.05], [8.14, 2.33, 11.35], [0.44, 8.54, 1.28], [12.86, 12.9, 6.28], [7.45, 1.88, 7.5], [12.83, 5.72, 5.99], [5.2, 4.24, 5.46], [6.46, 12.58, 1.87], [6.36, 13.7, 5.38], [8.67, 4.54, 0.17], [11.48, 14.49, 9.24], [10.4, 7.32, 8.39], [10.7, 3.8, 9.09], [4.01, 14.44, 8.07], [12.63, 10.41, 9.14], [9.45, 4.27, 5.83], [7.46, 2.32, 3.16], [8.23, 8.68, 5.8], [13.3, 13.55, 13.45], [6.89, 5.46, 8.66], [2.7, 4.31, 14.48], [6.27, 9.49, 4.38], [7.85, 13.54, 13.23], [2.5, 0.15, 14.09], [7.21, 13.41, 9.52], [3.52, 8.68, 10.26], [9.46, 11.32, 7.86], [5.82, 1.99, 14.27], [5.14, 5.51, 1.79], [1.62, 11.23, 8.36], [4.01, 9.86, 3.01], [13.81, 4.32, 9.5], [0.76, 9.7, 5.06], [11.26, 3.23, 2.92], [13.0, 2.24, 6.09], [1.43, 11.99, 1.77], [0.47, 7.59, 8.48], [3.99, 9.6, 14.24], [7.42, 8.36, 0.69], [4.37, 12.07, 11.13], [10.23, 14.33, 1.6], [11.82, 9.36, 5.44], [2.11, 13.54, 5.07], [8.53, 6.02, 3.45], [9.98, 13.36, 12.28], [1.47, 6.17, 11.96], [9.54, 5.71, 11.67], [0.74, 0.54, 8.59], [12.66, 7.73, 11.77], [9.21, 9.38, 11.59], [11.16, 2.42, 13.46], [3.69, 2.04, 2.8], [9.37, 11.97, 4.18]]}}, "density": {"method": "The volume that VASP's r²SCAN+rVV10 gave after the learned potential's quench.", "known_error": "It was about 4% under the measured density in 32 chalcogenide glasses and films.", "g_per_cm3": 4.16}, "thermal_conductivity": {"method": "Calculated by the harmonic theory of Allen and Feldman, in r²SCAN+rVV10 without spin, by our plane-wave PAW DFT code. That relaxed the cell's atoms again at its volume, to 0.003 eV/Å, and found its force constants by perturbation theory, at 300 eV and Γ. They were interpolated to 4×4×4 wavevectors, with the long-ranged forces of the Born charges. A mode's diffusivity sums its couplings to the others by the heat flux, and we gave that sum's delta function a Gaussian's standard deviation of 0.43 meV, which is four spacings of the lower half of the modes. The modes have Bose–Einstein statistics, and the structure is frozen at every temperature. Anharmonicity, the long free paths of sound waves, any electrons' heat and a film's interfaces are left out.", "known_error": "It usually reads low, and it failed its check on changes. For about 35 chalcogenide glasses and films at room temperature, it gave a median of about 0.75 of the measured value, and 0.6 to 1.15 for eight in ten. Most bulk selenides read about 0.7, as did Ge₂Sb₂Te₅, the best-measured film, while one laboratory's films and two Te-rich glasses mostly read high. It followed the changes among bulk Ge–Ga–Se glasses, but among like tellurides it did worse than assuming none. Other temperatures are unchecked, and many such glasses soften or crystallise below 600 K.", "at_300_k_w_per_m_k": 0.148, "along_x_y_and_z_at_300_k_w_per_m_k": [0.181, 0.122, 0.142], "by_temperature_w_per_m_k": {"100 K": 0.127, "150 K": 0.138, "200 K": 0.144, "250 K": 0.147, "300 K": 0.148, "400 K": 0.15, "500 K": 0.151, "600 K": 0.152}}, "dielectric_response": {"method": "Perturbation theory in r²SCAN+rVV10 by our DFT code, on one shifted k-point, with the ions' part from the harmonic modes at Γ. One soft mode can dominate that part in a cell.", "known_error": "These weren't checked against measurements, and defect levels in a quenched cell's gap can inflate them. In 99 chalcogenide cells the electronic constant was a median 6% above that of a method in VASP, and the static one 9%.", "electronic_dielectric_constant": 6.11, "static_dielectric_constant": 9.62, "mean_born_charges_e": {"Ge": 2.39, "Se": -1.2}}, "run_times": ["r²SCAN+rVV10 relaxation, perturbation theory with a field and Allen–Feldman sums in our DFT code (99 atoms): 894 s on 16 vCPUs (AMD EPYC)."]}